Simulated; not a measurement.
{"formula": "FeTi5(PO4)6", "space_group": "P1", "property": "altermagnetism and spin splitting", "method": {"name": "r²SCAN+U (U = 2.5 eV on Fe and 1.4 eV on Ti)", "program": "dft", "known_error": "Its classing of a given order agreed with a second analysis for all 137 antiferromagnets in our tests, so it is as sure as the calculated order and structure."}, "notes": ["The remaining notes are on the crystal's structure and ground state.", "In our tests on oxides, the gap in r²SCAN with a U missed measured ones by 0.5 eV on average, and was about as often too wide as too narrow.", "r²SCAN+U can choose the wrong magnetic order, or give one to a crystal that really has none.", "With a U, an order of the d orbitals can distort a crystal far more than it really does."], "caution": "The crystal's structure or ground state is in some doubt; see the notes after the results.", "values": {"is_altermagnet": false, "largest_spin_moment_within_a_sphere_μB": 3.45}, "structure": {"cell": {"a": 8.395, "b": 8.453, "c": 8.456, "alpha": 61.64, "beta": 61.94, "gamma": 62.02}, "sites": [["Fe", "1a", 0, 0, 0], ["Ti", "1a", 0.142, 0.1471, 0.1423], ["Ti", "1a", 0.2863, 0.2923, 0.286], ["Ti", "1a", 0.4997, 0.5022, 0.4996], ["Ti", "1a", 0.6452, 0.6496, 0.644], ["Ti", "1a", 0.79, 0.7949, 0.7888], ["P", "1a", 0.0995, 0.6917, 0.3959], ["P", "1a", 0.1944, 0.6043, 0.8933], ["P", "1a", 0.3955, 0.1023, 0.6894], ["P", "1a", 0.5987, 0.8987, 0.191], ["P", "1a", 0.69, 0.4014, 0.1001], ["P", "1a", 0.895, 0.1972, 0.5988], ["O", "1a", 0.032, 0.6619, 0.8203], ["O", "1a", 0.049, 0.2025, 0.4003], ["O", "1a", 0.1039, 0.8852, 0.2426], ["O", "1a", 0.1298, 0.5394, 0.3291], ["O", "1a", 0.1744, 0.7504, 0.9582], ["O", "1a", 0.1951, 0.407, 0.049], ["O", "1a", 0.2444, 0.0998, 0.8847], ["O", "1a", 0.2554, 0.6276, 0.4796], ["O", "1a", 0.3287, 0.1349, 0.5354], ["O", "1a", 0.3921, 0.5738, 0.7357], ["O", "1a", 0.3993, 0.0534, 0.193], ["O", "1a", 0.4767, 0.2592, 0.6283], ["O", "1a", 0.539, 0.3309, 0.1306], ["O", "1a", 0.5529, 0.9057, 0.7124], ["O", "1a", 0.5681, 0.7408, 0.3872], ["O", "1a", 0.6258, 0.4817, 0.2567], ["O", "1a", 0.6557, 0.8284, 0.0285], ["O", "1a", 0.7149, 0.5572, 0.9032], ["O", "1a", 0.7375, 0.3943, 0.5686], ["O", "1a", 0.7456, 0.9657, 0.1699], ["O", "1a", 0.8225, 0.0357, 0.6529], ["O", "1a", 0.887, 0.2509, 0.1031], ["O", "1a", 0.9014, 0.7162, 0.5519], ["O", "1a", 0.9604, 0.173, 0.7473]], "relaxed_in": "r²SCAN+U (U = 2.5 eV on Fe and 1.4 eV on Ti)", "starting_structure": "a calculated one from the Alexandria database"}, "ground_state": {"method": "r²SCAN+U", "program": "dft", "energy_above_hull_meV_per_atom": 54, "magnetic_order": "antiferromagnetic"}, "notes_on_the_results": {"notes": ["In the calculated order, spins are opposed in all of the Ti1–Ti2 pairs at 2.94 Å. An element's sites are numbered as they come in the structure. The real crystal's pattern can be another.", "It isn't an altermagnet, since a translation takes one spin's atoms to the other's, which makes the two spins' bands the same at every k-point. None of the orders that were searched is one.", "The remaining notes are on the crystal's structure and ground state.", "The crystal's structure is within 0.1 Å of space group R3.", "The crystal's relaxation began in space group R3 with 36 atoms in the primitive cell, and didn't keep that symmetry."]}}